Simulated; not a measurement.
{"formula": "La3Hf2N6", "space_group": "I4/mmm", "property": "Bader charges", "method": {"name": "r²SCAN, with Bader's analysis of the density", "program": "our DFT code", "known_error": "In our tests on over 100 crystals, our DFT code's and VASP's mean charges of an element differed by 0.01 e in the median, and by about 0.3 e at most, in perchlorates, where our DFT code's match a calculation with all the electrons."}, "notes": ["Sites are numbered by element in the order of the structure's list, and are given only where an element's atoms differ by 0.05 e or more.", "A Bader charge is not an oxidation state: in a salt it's usually smaller, and in an alloy it also counts how the atoms share the space.", "Our own script averages the atoms' charges, and gives any maximum of the density on a bond between two like atoms of a non-metal or metalloid to those atoms.", "Electrons between the atoms, as in an electride, count as an atom's unless the density has a maximum there.", "The values leave out spin–orbit coupling."], "caution": "The crystal's structure or ground state is in some doubt; see the notes after the results.", "structure": {"cell": {"a": 4.13, "c": 20.652}, "sites": [["La", "2a", 0, 0, 0], ["La", "4e", 0, 0, 0.1852], ["Hf", "4e", 0, 0, 0.3979], ["N", "4e", 0, 0, 0.2992], ["N", "8g", 0, 0.5, 0.0807]], "relaxed_in": "r²SCAN", "starting_structure": "a calculated one from the Alexandria database"}, "values": {"mean_charges_e": {"La": 1.91, "Hf": 2.26, "N": -1.71}, "charges_of_unlike_sites_e": {"La1": 1.96, "La2": 1.88, "N1": -1.76, "N2": -1.68}, "mean_basin_volumes_Å3": {"La": 19.8, "Hf": 11.4, "N": 15.7}}, "ground_state": {"method": "r²SCAN", "program": "our DFT code", "energy_above_hull_meV_per_atom": 81, "magnetic_order": "ferromagnetic", "kind_of_order_is_decided_in_this_method": false}, "notes_on_the_results": {"notes": ["The remaining notes are on the crystal's structure and ground state.", "The magnetic order is undecided, since the lowest states are too close to rank with confidence. DFT often gives a metal weak moments that the real one lacks, so this one's may not be real."]}, "run_times": {"this_property": ["Our DFT code, r²SCAN single point with Bader charges (11 atoms, 576 k-points, spin-polarised): 14 s on 16 vCPUs (AMD EPYC)."]}}